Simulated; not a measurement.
{"formula": "ZrMo2O8", "space_group": "P-31c", "property": "electronic permittivity and Born charges", "method": {"name": "HSE06 perturbation theory, with the ions held, on the structure from r²SCAN+rVV10", "program": "dft", "known_error": "In our tests of HSE06 on 19 crystals without moments, the electronic permittivity was typically 2% from the measured one, and at worst 35% too low."}, "notes": ["The indices and the reflectance, at normal incidence, hold well below the gap and above the vibrations, and the polarisability is by Clausius and Mossotti's relation. A single permittivity is a mean over directions, and the single index and the reflectance follow from the mean electronic permittivity. The principal indices are listed lowest first, and the birefringence is their spread.", "Tensors have x along a and y in the plane of a and b, and a Born tensor is that of the atom at its site's listed position, with a row for each direction of the field. An element's sites are numbered in the structure's order.", "The structure's stability wasn't tested in HSE06.", "The remaining notes are on the crystal's structure and ground state.", "A real form can lie above another if it is made at high pressure or temperature. DFT can also misrank two forms, as r²SCAN puts rutile above anatase, and hcp Co above bcc.", "In a wide-gap oxide of Ti, V, Nb, Ta, Mo or W, the gap in r²SCAN+rVV10 is typically 0 to 15% below the measured edge of absorption, by our tests."], "caution": "The crystal's structure or ground state is in some doubt; see the notes after the results.", "structure": {"cell": {"a": 10.121, "c": 11.394}, "sites": [["Zr", "2b", 0, 0, 0], ["Zr", "4f", "1/3", "2/3", 0.03], ["Mo", "12i", 0.0168, 0.343, 0.6534], ["O", "12i", 0.0049, 0.1699, 0.1054], ["O", "12i", 0.052, 0.3647, 0.8007], ["O", "12i", 0.1623, 0.4956, 0.1314], ["O", "12i", 0.1611, 0.5001, 0.5723]], "relaxed_in": "r²SCAN+rVV10", "starting_structure": "a calculated one from the Materials Project"}, "values": {"electronic_permittivity": 3.68, "refractive_index": 1.92, "principal_refractive_indices": [1.84, 1.957, 1.957], "birefringence": 0.117, "reflectance_below_the_gap": 0.099, "electronic_polarisability_Å3_per_formula_unit": 19.0, "electronic_permittivity_tensor": [[3.83, 0, 0], [0, 3.83, 0], [0, 0, 3.39]], "born_charges_e": [{"site": "Zr1", "mean": 7.31, "tensor": [[7.91, -0.52, 0], [0.52, 7.91, 0], [0, 0, 6.1]]}, {"site": "Zr2", "mean": 7.39, "tensor": [[8.08, 0.27, 0], [-0.27, 8.08, 0], [0, 0, 6.03]]}, {"site": "Mo", "mean": 4.87, "tensor": [[5.28, -0.01, -0.13], [-0.04, 5.06, -0.16], [0.65, 0.35, 4.25]]}, {"site": "O1", "mean": -2.4, "tensor": [[-2.1, 1.79, 1.04], [1.66, -3.55, -1.59], [0.88, -1.23, -1.55]]}, {"site": "O2", "mean": -1.32, "tensor": [[-0.92, 0.04, -0.36], [0.03, -0.59, -0.22], [-0.53, -0.27, -2.46]]}, {"site": "O3", "mean": -2.45, "tensor": [[-2.06, -1.84, 0.75], [-1.83, -3.9, 1.28], [0.75, 1.17, -1.38]]}, {"site": "O4", "mean": -2.38, "tensor": [[-1.71, -1.32, 1.03], [-1.42, -3.54, 1.99], [0.73, 1.45, -1.89]]}]}, "ground_state": {"method": "r²SCAN+rVV10", "program": "dft", "energy_above_hull_meV_per_atom": 29, "magnetic_order": "none"}, "notes_on_the_results": {"notes": ["The remaining notes are on the crystal's structure and ground state.", "The crystal lies 29 meV per atom above another structure of this formula, a measured one (COD 1540280) in space group C2/c."]}, "run_times": {"this_property": ["HSE06 single point (66 atoms, 3 k-points): 46 s on 16 vCPUs (Intel Xeon).", "HSE06 DFPT permittivity and Born charges with their ground state (66 atoms, 3 k-points, further k-points of its own for the field's response): 2.7 min on 32 vCPUs (Intel Xeon).", "Together these used 99 vCPU-minutes."]}}